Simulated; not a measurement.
{"formula": "La3P2Se", "space_group": "P-3m1", "property": "relaxed structure and formation energy", "method": {"name": "r²SCAN+rVV10", "program": "dft"}, "notes": ["A learned potential took the relaxation's first steps, and DFT finished it. No distortion of lower symmetry was looked for, except any that an order of spins or orbitals brings, so the crystal may be unstable against one.", "The hull is built from a list of measured and predicted phases of these elements, in the same method. Most of those were relaxed by a learned potential and then loosely by DFT, which in a few left the potential's cell as it was.", "The states at the Fermi level are averaged over about 0.1 eV.", "A label such as La1 counts that element's sites, in the structure's order.", "The formation energy is relative to double hcp La, black P (measured enthalpies usually start from red P or else from white P, which lies higher) and trigonal Se.", "Our list of phases has no other structure of this formula, so none was compared."], "values": {"formation_energy_eV_per_atom": -2.041, "energy_above_hull_meV_per_atom": 0, "cohesive_energy_eV_per_atom": 5.79, "band_gap_eV": 0.0, "states_at_fermi_level_per_eV_per_atom": 0.26, "unenhanced_sommerfeld_coefficient_mJ_per_K2_per_mol_of_atoms": 0.62, "density_g_per_cm3": 5.55, "volume_Å3_per_atom": 27.82, "magnetic_order": "none", "dimensions_of_bonding": 3, "is_polar": false, "nearest_neighbours_Å": {"La–P": 2.94, "La–Se": 3.12}, "neighbours": {"La1": "6 P at 3.03 Å [LaP₆ octahedron]", "La2": "3 P at 2.94 Å and 3 Se at 3.12 Å [LaP₃Se₃ octahedron, angles 86 to 93°]", "P": "6 La (3 at 2.94 and 3 at 3.03 Å)", "Se": "6 La at 3.12 Å"}, "lowest_mixture_of_other_formulas": [{"formula": "La4P3Se", "space_group": "Cmmm", "share_of_atoms": 0.667, "formation_energy_eV_per_atom": -1.994, "structure_is_from": "Alexandria"}, {"formula": "La2PSe", "space_group": "R-3m", "share_of_atoms": 0.333, "formation_energy_eV_per_atom": -2.127, "structure_is_from": "Alexandria"}], "energy_above_that_mixture_meV_per_atom": -3}, "structure": {"cell": {"a": 4.274, "c": 10.548}, "sites": [["La", "1a", 0, 0, 0], ["La", "2d", "1/3", "2/3", 0.319], ["P", "2d", "1/3", "2/3", 0.8327], ["Se", "1b", 0, 0, 0.5]], "relaxed_in": "r²SCAN+rVV10", "before_relaxation": {"source": "a calculated one from the Open Quantum Materials Database", "space_group": "P-3m1", "cell": {"a": 4.277, "c": 10.55}, "sites": [["La", "1a", 0, 0, 0], ["La", "2d", "1/3", "2/3", 0.3183], ["P", "2d", "1/3", "2/3", 0.8332], ["Se", "1b", 0, 0, 0.5]]}}, "notes_on_the_results": {"notes": ["Through its 6 P, La1 shares edges with 12 La, and corners with 6 La (La–P–La 177°). Through its 3 P and 3 Se, La2 shares edges with 12 La, and corners with 6 La (La–P/Se–La 177 to 180°).", "The relaxed crystal is itself among the listed phases, one from OQMD.", "No lower state came from starting with parallel spins."], "on_the_method": {"known_error": "On compounds with a large volume per atom in our tests, it missed measured formation enthalpies by 0.06 eV per atom and volumes by 1.7% on average. Its competing phases and elements may have used any of our builds. Put on one zero, their energies agreed within 0.13 meV per atom in nine of ten, but about one magnetic run in fifty ended in another state."}}, "run_times": {"relaxation_and_ground_state": ["The learned potential PET-MAD, first guess at the structure, which DFT may not use (6 atoms): 14 s on 4 vCPUs (AMD EPYC).", "r²SCAN+rVV10 single point, 5 runs (6 atoms): from 7 s (243 k-points, light settings) to 14 s (576 k-points) on 4 vCPUs (AMD EPYC), summing to 52 s.", "r²SCAN+rVV10 relaxation (6 atoms, 243 k-points, 4 steps): 7 s on 16 vCPUs (AMD EPYC).", "r²SCAN+rVV10 single point with band energies (6 atoms, 243 k-points, bands at 139 k-points): 6 s on 16 vCPUs (AMD EPYC).", "Together these used 7.9 vCPU-minutes."]}}